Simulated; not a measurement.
{"title": "the first reaction of F₂ near the Si–Si back bond of (*Si)₂(*SiF)SiF, on Si(100)-(2×1), with one F on each dimer atom", "sort": "an etchant's first reaction at a bond", "process": "chemical etching, by neutral molecules or atoms in a vacuum, with no ions, light or solvent", "equation": "the surface + F₂(g) → F (on a further Si46) + F (on its neighbour Si41 and the site's own Si49), with the surface's Si41–Si49 (the named bond) parted", "notation": "A star marks an atom that is bound to the rest of the solid, a dot a dangling bond, and (g) one molecule or atom in the gas.", "surface": "Si(100)-(2×1), with one F on each dimer atom.", "molecules": ["F₂, fluorine"], "method": {"slab": "The slab was cut from the bulk crystal, with 7 atomic layers and an H-capped back. The lowest 2 layers and their H are held. For this record DFT relaxed all but the 32 held atoms of the slab's 80 (Si₅₆H₁₆F₈), in a periodic cell of 10.87 by 10.87 Å at 90° (1.18 nm²) that is 27.5 Å high.", "dft": "Plane-wave PAW DFT in our DFT code, with a cutoff of 570 eV (around which the plane waves fade out), a 2×2 mesh of k-points shifted from Γ by 0.5 and 0.5 of a step, Gaussian smearing of 0.01 eV and a dipole correction. Each gas is one molecule in a box, at the same cutoff. Structures were converged on r²SCAN+rVV10's own forces, to 0.03 eV/Å unless a doubt says otherwise, by our optimiser, in which a learned potential only chooses the next point. Each energy is then a single point with a search for lower electronic states, magnetic ones included. The values in HSE06-D3(BJ), rev-vdW-DF2 and RPBE are such single points on r²SCAN+rVV10's structures, and not those methods' own minima or saddles. RPBE has no dispersion term, so can put a state that dispersion binds, as it does a large adsorbed molecule, far too high. VASP 6.6.1 repeated r²SCAN+rVV10's single points, with its own PAW datasets and a cutoff of 600 eV.", "search": "Paths were searched with the potential PET-MAD (PET-MAD-S 1.6, learned from r²SCAN without spin), with D3(BJ) added. From 5 choices of reacting atoms it relaxed 80 poses with the bonds half made, tried to climb from 16 of them to saddles, and drove the bonds from 10 other starts, and found 10 paths, repeats included. The choices were of these sorts: end on; side on. 3 of the lowest paths were then tried in DFT. The record gives one that runs downhill from the gas if there is one, and otherwise the lowest, preferring those without side reactions. A lower path, or another reaction altogether, may exist. Any barrier between the gas and the path's start wasn't searched for in DFT. Beside those counts, a second search from 40 new starts, with another learned potential, offered DFT no further path. Paths that begin after some other reaction were refused.", "zero_point_terms": "They are harmonic, from the vibrations of 11 atoms at and around the reacting bonds, with all the others held.", "warnings": "The optimiser's points go through the program's interface for dynamics, which can warn of a trajectory's energy whenever the search jumps to an unrelated structure. A real change of electronic state at a given structure shows against its single point, and is then listed as a doubt."}, "known_errors": ["Where 17 saddles from the same search were set against experiments, mostly for small molecules on silicon and metals, r²SCAN+rVV10's energy from the gas was off by 0.38 eV on average (70% of their mean size), and too low in 16. Against seven measured activation energies of eliminations from silanes, halodisilanes and germanes in the gas, r²SCAN+rVV10 with zero-point terms was off by 0.18 eV on average (8%), and missed our mark on the changes between like reactions (0.28 eV off, or about 100% of their mean size). On those molecules ωB97M-V (7%) and CCSD(T) (5%) met our marks. The highest step of one atom's removal didn't predict the measured activation energies of eight whole etches of Si and SiO₂, and missed our mark. Three of those, all by halogens or their atoms, had a stage for which no path to a stable product was found, and the other five were off by 0.8 eV on average (about 80%).", "In a random 44 steps with a whole barrier, a harder search from another seed moved that by a mean 0.04 eV (3%), and lowered no highest saddle by over 0.05 eV, but in two it found only a barrier 0.3 or 0.5 eV (5 or 48%) higher. Of eight with a partial or stray path, it lowered one by 1.05 eV (75% of those barriers' mean). Of 11 with no barrier, it gave a saddle in one. ", "Energies are electronic ones, extrapolated to no smearing, with no zero-point, thermal or entropy terms and no spin–orbit coupling. They hold for this slab and coverage, and the slab's size wasn't varied for this case.", "Only this bond was searched, so the etchant may react more easily at another. "], "reacting_bonds": {"mechanism_searched": "A search for the cleavage of just this bond found no path from the whole etchant and surface. So this one asked only for one F–F bond's parting beside it, and the equation tells what followed.", "how_the_search_began": "side on", "bonds_to_break": ["F81–F82"], "pairs_that_the_search_drew_together": ["Si49–F81", "Si41–F82"], "bonds_free_to_break_or_stay": ["Si49–Si41"]}, "outcome": "No barrier was found along this path. DFT followed it downhill to the reacted state. It starts 0.23 eV below the reactants apart, with the gas's nearest atom 2.9 Å from one of the surface's. That took a rough scan of the bonds' lengths out of a shallow minimum, which rose by no more than 0.01 eV.", "values": [{"quantity": "barrier from the path's start to its end", "definition": "No saddle was found, in r²SCAN+rVV10. The other methods didn't test that.", "eV": {"r²SCAN+rVV10": 0.0}}, {"quantity": "adsorption energy", "definition": "The energy of the path's start less that of the reactants apart. It's negative where the gas binds, before it reacts. Only places near the reacting sites were searched.", "eV": {"r²SCAN+rVV10": -0.23, "HSE06-D3(BJ)": -0.03, "rev-vdW-DF2": -0.17, "RPBE": 0.18, "r²SCAN+rVV10 in VASP": -0.23}, "agreement": "The slab's 3 methods with dispersion agree on the sign, and span 0.20 eV, or 87% of r²SCAN+rVV10's value. RPBE, without dispersion, has the opposite sign to r²SCAN+rVV10.", "zero_point_term_to_add_eV": {"r²SCAN+rVV10": 0.01}}, {"quantity": "reaction energy", "definition": "The energy of the path's end less that of the reactants apart. It's negative where the step releases energy. The product is the minimum in which this path ends, and may not be the lowest.", "eV": {"r²SCAN+rVV10": -5.9, "HSE06-D3(BJ)": -5.59, "rev-vdW-DF2": -5.63, "RPBE": -4.87, "r²SCAN+rVV10 in VASP": -5.88}, "agreement": "The slab's 3 methods with dispersion agree on the sign, and span 0.31 eV, or 5% of r²SCAN+rVV10's value. RPBE, without dispersion, has the same sign as r²SCAN+rVV10.", "zero_point_term_to_add_eV": {"r²SCAN+rVV10": 0.05}}], "notes": ["DFT's first path had no barrier, and ended on the surface, before anything left, at -5.90 eV from the reactants apart in r²SCAN+rVV10. It then tried the proposed paths whose products the potential put lower. That gave a path whose saddles and end reach -0.02 eV, and whose end, which may be no minimum or may have reacted further, lies at -7.22 eV. It was less sound or not clearly better, so this record gives the first. The first's end lies at -5.90 eV."], "states": {"about": "All of these are r²SCAN+rVV10's, unless a key names another method. An atom's number is its place in the cell, and a bonded neighbour is any atom within about 1.3 times the sum of the covalent radii, which at a saddle can be a mere contact. Energies count from the surface before the step, with any arriving gas far away. Bader's charges are left out where their basins were doubtful, and on a slab with covalent bonds between like atoms, where their signs can mislead. Löwdin's are on another scale, and are too positive by the electrons that their orbitals miss, as their mean shows. A slab's gap and edges are those of the whole thin slab at its k-points, surface states and underside included, so they aren't the material's own. Those points omit Γ, so they can overstate even the slab's gap, and serve only to compare states. Where a molecule has no bound empty level, its LUMO is a state of its box. The dipole is the whole cell's, and is positive where its positive end is on top.", "in_order": [{"state": "the surface before the step", "is": "a minimum", "lengths_Å": {"Si49–Si41": 2.35}, "bonded_neighbours_Å": {"Si41": "Si50 2.35, Si49 2.35, Si37 2.36, Si34 2.37", "Si49": "F73 1.60, Si48 2.35, Si41 2.35, Si52 2.42"}, "loewdin_charges_e": {"Si41": -0.06, "Si49": 0.69, "mean of all atoms": 0.04}, "gap_eV": {"r²SCAN+rVV10": 1.42, "HSE06-D3(BJ)": 1.88}, "band_edges_from_the_vacuum_eV": {"r²SCAN+rVV10": {"highest_filled": -6.74, "lowest_empty": -5.32}, "HSE06-D3(BJ)": {"highest_filled": -7.12, "lowest_empty": -5.24}}, "dipole_e_Å": -1.01}, {"state": "the arriving gas", "is": "a molecule of F₂", "lengths_Å": {"F81–F82": 1.4}, "bonded_neighbours_Å": {"F81": "F82 1.40", "F82": "F81 1.40"}, "loewdin_charges_e": {"F81": 0.02, "F82": 0.02, "mean of all atoms": 0.02}, "homo_lumo_gap_eV": {"r²SCAN+rVV10": 4.73, "HSE06-D3(BJ)": 7.19}}, {"state": "the path's start", "is": "a minimum", "energy_eV": -0.23, "lengths_Å": {"F81–F82": 1.42, "Si49–F81": 3.41, "Si41–F82": 4.18, "Si49–Si41": 2.36}, "bonded_neighbours_Å": {"Si41": "Si49 2.36, Si50 2.36, Si37 2.36, Si34 2.37", "Si49": "F73 1.60, Si48 2.35, Si41 2.36, Si52 2.42", "F81": "F82 1.42", "F82": "F81 1.42"}, "loewdin_charges_e": {"Si41": -0.05, "Si49": 0.69, "F81": -0.02, "F82": 0.03, "mean of all atoms": 0.04}, "gap_eV": {"r²SCAN+rVV10": 0.51, "HSE06-D3(BJ)": 1.64}, "dipole_e_Å": -0.98}, {"state": "the path's end", "is": "a minimum", "energy_eV": -5.9, "lengths_Å": {"F81–F82": 2.65, "Si49–F81": 1.73, "Si41–F82": 3.03, "Si49–Si41": 3.28}, "bonded_neighbours_Å": {"Si41": "F81 1.84, Si37 2.33, Si50 2.34, Si34 2.34", "Si49": "F73 1.58, F81 1.73, Si48 2.32, Si52 2.40", "F81": "Si49 1.73, Si41 1.84", "F82": "Si46 1.68"}, "loewdin_charges_e": {"Si41": 0.44, "Si49": 1.11, "F81": -0.38, "F82": -0.52, "mean of all atoms": 0.05}, "gap_eV": {"r²SCAN+rVV10": 1.37, "HSE06-D3(BJ)": 1.78}, "dipole_e_Å": -1.02, "other_bonds_since_the_reactants": "Si41–F81 and Si46–F82 formed"}]}, "structures": {"about": "Positions in Å of the reacting groups and the atoms that hold them, with the vacuum along +z. The minima and saddles are r²SCAN+rVV10's. The slab is periodic in its plane, so two bonded atoms may be printed a cell apart.", "the path's start": "Si34 2.72 8.15 12.47; Si37 5.44 5.43 12.26; Si41 4.14 6.73 13.74; Si46 1.30 9.57 13.73; Si48 1.42 4.02 13.73; Si49 3.23 4.92 14.93; Si50 5.95 7.65 14.93; Si52 4.94 3.21 14.93; F73 2.84 5.28 16.44; F81 2.73 8.14 15.97; F82 2.71 8.16 17.39", "the path's end": "Si34 2.68 8.23 12.43; Si37 5.43 5.37 12.25; Si41 4.32 6.97 13.53; Si46 1.55 9.33 14.22; Si48 1.37 3.97 13.66; Si49 3.07 4.44 15.18; Si50 6.05 7.76 14.90; Si52 5.01 3.06 14.94; F73 2.62 4.55 16.69; F81 3.49 6.10 14.92; F82 2.46 8.50 15.37"}, "run_times": ["search for the step's paths with the learned potential PET-MAD and D3(BJ), 2 runs (82 atoms): 388 to 5,156 s each on 16 vCPUs (AMD EPYC).", "starts for a second search with the learned potential PET-MAD and D3(BJ), 2 runs (82 atoms): 135 to 364 s each on 8 vCPUs (AMD EPYC, Intel Xeon).", "searches for saddles and their ends with a learned potential, and not DFT, 2 runs (82 atoms): 30 to 147 s each on one shared H100.", "search for the lowest product with the learned potential PET-MAD and D3(BJ) (82 atoms): 254 s on 16 vCPUs (AMD EPYC).", "r²SCAN+rVV10 relaxation in our DFT code, with the learned potential PET-MAD choosing the steps, 7 runs (80 to 82 atoms): 30 to 99 s each on 16 vCPUs (AMD EPYC).", "r²SCAN+rVV10 single point in our DFT code, with a search for lower electronic states, 16 runs (80 to 82 atoms): 48 to 311 s each on 16 vCPUs (AMD EPYC, Intel Xeon, Intel Xeon 6975P-C).", "r²SCAN+rVV10 relaxation of a molecule in our DFT code, with the learned potential PET-MAD choosing the steps (2 atoms): 16 s on 8 vCPUs (AMD EPYC).", "r²SCAN+rVV10 single point of a molecule in our DFT code, with a search for lower electronic states (2 atoms): 18 s on 8 vCPUs (AMD EPYC).", "rev-vdW-DF2 single point of a molecule in our DFT code, with a search for lower electronic states (2 atoms): 8 s on 8 vCPUs (AMD EPYC).", "RPBE single point of a molecule in our DFT code, with a search for lower electronic states (2 atoms): 5 s on 8 vCPUs (AMD EPYC).", "HSE06-D3(BJ) single point of a molecule in our DFT code, with a search for lower electronic states (2 atoms): 14 s on 8 vCPUs (AMD EPYC).", "ωB97M-V single point of a molecule in our DFT code, with a search for lower electronic states (2 atoms): 33 s on 8 vCPUs (AMD EPYC).", "rev-vdW-DF2 single point in our DFT code, with a search for lower electronic states, 3 runs (80 to 82 atoms): 30 to 54 s each on 16 vCPUs (AMD EPYC).", "RPBE single point in our DFT code, with a search for lower electronic states, 3 runs (80 to 82 atoms): 25 to 35 s each on 16 vCPUs (AMD EPYC).", "HSE06-D3(BJ) single point in our DFT code, with a search for lower electronic states (80 atoms): 17 s on one H100.", "ωB97M-V single point in our DFT code, with a search for lower electronic states, 2 runs (80 to 82 atoms): 37 to 40 s each on one H200.", "HSE06-D3(BJ) single point in our DFT code, with a search for lower electronic states, 2 runs (80 to 82 atoms): 14 s each on one H200.", "r²SCAN+rVV10 force constants by finite differences in our DFT code, 9 runs (80 to 82 atoms): 433 to 3,152 s each on 16 vCPUs (AMD EPYC 9755, Intel Xeon 6975P-C).", "r²SCAN+rVV10 force constants by finite differences in our DFT code (2 atoms): 20 s on 8 vCPUs (AMD EPYC).", "r²SCAN+rVV10 search for saddles and their ends in our DFT code, with the learned potential PET-MAD choosing the steps, 3 runs (82 atoms): 860 to 3,604 s each on 16 vCPUs (AMD EPYC).", "rev-vdW-DF2 single points on 2 structures in our DFT code, with a search for lower electronic states (82 atoms): 105 s on 16 vCPUs (AMD EPYC).", "RPBE single points on 2 structures in our DFT code, with a search for lower electronic states (82 atoms): 94 s on 16 vCPUs (AMD EPYC).", "HSE06-D3(BJ) single points on 2 structures in our DFT code, with a search for lower electronic states (82 atoms): 26 s on one H200.", "rev-vdW-DF2 single points on 3 structures in our DFT code, with a search for lower electronic states (82 atoms): 609 s on 16 vCPUs (Intel Xeon 6975P-C).", "RPBE single points on 3 structures in our DFT code, with a search for lower electronic states (82 atoms): 603 s on 16 vCPUs (Intel Xeon).", "HSE06-D3(BJ) single points on 3 structures in our DFT code, with a search for lower electronic states (82 atoms): 1,072 s on 16 vCPUs (AMD EPYC).", "search for open lines to the bond with the learned potential PET-MAD and D3(BJ) (82 atoms): 372 s on 16 vCPUs (Intel Xeon).", "r²SCAN+rVV10 search for a direct attack in our DFT code, with the learned potential PET-MAD choosing the steps (82 atoms): 230 s on 16 vCPUs (AMD EPYC).", "search for an intact product with the learned potential PET-MAD and D3(BJ) (82 atoms): 200 s on 16 vCPUs (Intel Xeon)."]}